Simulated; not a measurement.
{"formula": "Tl2S5", "space_group": "P2_12_12_1", "property": "electronic permittivity and Born charges", "method": {"name": "HSE06 perturbation theory, with the ions held, on the structure from r²SCAN+rVV10", "program": "dft", "known_error": "In our tests of HSE06 on 19 crystals without moments, the electronic permittivity was typically 2% from the measured one, and at worst 35% too low."}, "notes": ["Those differ slightly, which adds to the error of any difference between the runs, and can by itself fail a check.", "The indices and the reflectance, at normal incidence, hold well below the gap and above the vibrations, and the polarisability is by Clausius and Mossotti's relation. A single permittivity is a mean over directions, and the single index and the reflectance follow from the mean electronic permittivity. The principal indices are listed lowest first, and the birefringence is their spread.", "Tensors have x along a and y in the plane of a and b, and a Born tensor is that of the atom at its site's listed position, with a row for each direction of the field. An element's sites are numbered in the structure's order.", "The structure's stability wasn't tested in HSE06.", "The values leave out spin–orbit coupling.", "The remaining notes are on the crystal's structure and ground state.", "The gap in r²SCAN+rVV10 is typically 20 to 30% too narrow, by our tests."], "values": {"electronic_permittivity": 6.23, "refractive_index": 2.5, "principal_refractive_indices": [2.448, 2.485, 2.553], "birefringence": 0.105, "reflectance_below_the_gap": 0.183, "electronic_polarisability_Å3_per_formula_unit": 27.3, "electronic_permittivity_tensor": [[6.52, 0, 0], [0, 5.99, 0], [0, 0, 6.18]], "born_charges_e": [{"site": "Tl1", "mean": 2.08, "tensor": [[1.72, 0.09, 0.3], [-0.08, 2.14, -0.19], [0.24, -0.04, 2.38]]}, {"site": "Tl2", "mean": 1.95, "tensor": [[2.18, 0.29, -0.19], [0.32, 2.05, 0.32], [0.08, 0.35, 1.6]]}, {"site": "S1", "mean": -1.71, "tensor": [[-1.51, -0.27, -0.35], [0.42, -1.77, 0.09], [-0.45, 0.01, -1.84]]}, {"site": "S2", "mean": -0.07, "tensor": [[-0.42, 0.33, -0.02], [0.33, 0.41, 0.26], [-0.08, 0.23, -0.2]]}, {"site": "S3", "mean": -0.2, "tensor": [[-0.46, -0.37, 0.4], [0.17, -0.53, 0.02], [0.48, -0.13, 0.38]]}, {"site": "S4", "mean": -1.87, "tensor": [[-2.04, 0, -0.08], [0.45, -1.71, 0.28], [0.32, -0.42, -1.85]]}, {"site": "S5", "mean": -0.18, "tensor": [[0.53, -0.22, 0.29], [0.12, -0.6, 0.04], [0.02, -0.43, -0.47]]}]}, "structure": {"cell": {"a": 6.53, "b": 6.656, "c": 16.552}, "sites": [["Tl", "4a", 0.075, 0.2047, 0.3516], ["Tl", "4a", 0.1635, 0.4018, 0.9684], ["S", "4a", 0.0683, 0.7473, 0.327], ["S", "4a", 0.0745, 0.6211, 0.6997], ["S", "4a", 0.082, 0.3687, 0.6247], ["S", "4a", 0.0759, 0.9339, 0.9792], ["S", "4a", 0.2692, 0.8312, 0.6493]], "relaxed_in": "r²SCAN+rVV10", "starting_structure": "a measured one from the Crystallography Open Database"}, "ground_state": {"method": "r²SCAN+rVV10", "program": "dft", "energy_above_hull_meV_per_atom": 0, "magnetic_order": "none"}, "notes_on_the_results": {"notes": ["The field's first k-mesh was too coarse, so HSE06's response is from a finer one."]}, "run_times": {"this_property": ["HSE06 single point (28 atoms, 8 k-points): 20 s on 16 vCPUs (AMD EPYC).", "HSE06 DFPT permittivity and Born charges with their ground state (28 atoms, 8 k-points): 30 min on 32 vCPUs (Intel Xeon).", "r²SCAN DFPT permittivity and Born charges with their ground state (28 atoms, 8 k-points): 3.8 min on 16 vCPUs (Intel Xeon).", "r²SCAN DFPT permittivity and Born charges with their ground state (28 atoms, 24 k-points, further k-points of its own for the field's response): 69 s on 16 vCPUs (AMD EPYC).", "HSE06 DFPT permittivity and Born charges with their ground state (28 atoms, 36 k-points, further k-points of its own for the field's response): 6.4 min on 32 vCPUs (Intel Xeon).", "Together these used 21 vCPU-hours."]}}